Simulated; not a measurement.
{"formula": "Cs5CdNi4F15", "space_group": "P6_3/mmc", "property": "magnetic ground state among collinear orders", "method": {"name": "r²SCAN+U (U = 2.4 eV on Ni)", "program": "dft", "known_error": "On oxides and halides with a U in our tests, it told rightly whether a magnet has a net moment or is an antiferromagnet in 158 of 184, missed measured ordered moments by 0.3 μB on average, and gave an order to 10 of 11 that really have none. Its competing phases and elements may have used any of our builds. Put on one zero, their energies agreed within 0.13 meV per atom in nine of ten, but about one magnetic run in fifty ended in another state."}, "notes": ["The moments are spins alone, and a site's is that within a sphere whose radius is about 0.4 of its atom's shortest bond.", "A label such as Ni1 counts that element's sites, in the structure's order.", "In our tests on five chlorides and bromides, the gap in r²SCAN with a U was up to 1.5 eV too narrow. We have tested no fluoride, whose gap may be several eV too narrow."], "caution": "Some of these results are doubtful; see the notes after them.", "structure": {"cell": {"a": 6.214, "c": 25.199}, "sites": [["Cs", "2c", "1/3", "2/3", 0.25], ["Cs", "4e", 0, 0, 0.1543], ["Cs", "4f", "1/3", "2/3", 0.0569], ["Cd", "2a", 0, 0, 0], ["Ni", "4f", "1/3", "2/3", 0.5912], ["Ni", "4f", "1/3", "2/3", 0.6974], ["F", "6h", 0.809, 0.618, 0.25], ["F", "12k", 0.1743, 0.3486, 0.5494], ["F", "12k", 0.4749, 0.9498, 0.6461]], "relaxed_in": "r²SCAN+U (U = 2.4 eV on Ni)", "starting_structure": "a calculated one from the Materials Cloud three-dimensional crystals database, as copied in the data set Massive Atomic Diversity"}, "values": {"magnetic_order": "antiferromagnetic", "kind_of_order_is_decided_in_this_method": true, "net_moment_μB_per_formula_unit": 0.0, "site_moments_μB": {"Ni1": [1.74, -1.74], "Ni2": [1.73, -1.73], "F1": [0.07, -0.07], "F3": [0.07, -0.07]}, "list_of_orders": [{"order": "spins opposed in none of the Ni2–Ni2 pairs at 2.65 Å, none of the Ni1–Ni2 pairs at 2.68 Å and 2/3 of the Ni1–Ni1 pairs at 5.83 Å", "energy_meV_per_magnetic_atom": -0.7}, {"order": "the ground state's order (spins opposed in none of the Ni2–Ni2 pairs at 2.65 Å, none of the Ni1–Ni2 pairs at 2.68 Å and all of the Ni1–Ni1 pairs at 5.83 Å)", "energy_meV_per_magnetic_atom": -0.5}, {"order": "spins opposed in none of the Ni2–Ni2 pairs at 2.65 Å, none of the Ni1–Ni2 pairs at 2.68 Å and 1/3 of the Ni1–Ni1 pairs at 5.83 Å", "energy_meV_per_magnetic_atom": -0.5}, {"order": "parallel spins", "energy_meV_per_magnetic_atom": 0}, {"order": "spins opposed in all of the Ni2–Ni2 pairs at 2.65 Å, none of the Ni1–Ni2 pairs at 2.68 Å and 2/3 of the Ni1–Ni1 pairs at 5.83 Å", "energy_meV_per_magnetic_atom": 0.7}]}, "ground_state": {"method": "r²SCAN+U", "program": "dft", "energy_above_hull_meV_per_atom": 1}, "notes_on_the_results": {"notes": ["By their coarse meshes of k-points, the list's energies can be several meV off.", "Spins are parallel out to 5.33 Å, and opposed in all of the Ni1–Ni1 pairs at 5.83 Å and in none at 6.21 Å. The spins form alternating (100) layers, 1.8 to 3.6 Å apart.", "This is the lowest state found from 39 collinear starts. The list's distances and energies, per Ni, are from rougher runs with fewer k-points, on the structure relaxed from parallel spins. With the full k-points, and relaxed only where that promised a gain, this state lies 0.5 meV per Ni below parallel spins. Relaxing this order promised next to no gain, so its structure is the one to which the parallel start relaxed. The order that is lowest in the list has no final run to set against this one, so the pattern of the opposed spins is in doubt. The list leaves out further states, from +0.4 up."]}}